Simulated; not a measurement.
{"step": "SiH2(CH3)2* → SiH2CH3* + CH3*", "face": "Ni(111)", "about": "Part of a network of reactions for the thermal atomic layer deposition of Ni on itself. The slab was cut from the crystal at rev-vdW-DF2's lattice (a = 3.497 Å), and is 6.1 Å thick, with its lowest 50% of atoms held. It's a magnet in rev-vdW-DF2, with up to 0.7 μB on an atom, and the learned potentials that proposed its structures take no spin. In rev-vdW-DF2's tests of this slab with Cl, CO and an adatom, a finer k-mesh than the energies' moved an energy of adsorption by up to 0.01 eV (0.8%), a wider cell (where the site was the same) by 0.007 eV (0.4%), and more held layers by 0.01 eV (0.6%), where the percentages are of those energies' mean size. r²SCAN+rVV10 makes the clean slab a stronger magnet than rev-vdW-DF2 does (0.81 μB an atom against 0.65), and can stand apart on it: counted from CH₄ and H₂, it puts a C atom 0.48 eV higher, against at most 0.13 on the pure metals without spin.", "method": "Plane-wave PAW DFT in our DFT code. rev-vdW-DF2 made the structures and vibrations, from starts that learned potentials proposed, and r²SCAN+rVV10, optB88-vdW and RPBE are single points on those structures. optB88-vdW is close kin to rev-vdW-DF2, so their agreement shows little, and RPBE has no dispersion, so it binds large fragments too weakly. A star marks what is adsorbed. Each fragment is alone in its cell on a clean face, where a film that grows is crowded and rough. Energies are electronic, with no zero-point energy unless they say so. The slab is Ni64, with its lowest 32 atoms held, in a cell of 0.85 nm² by 25 Å, with a dipole correction. Its k-mesh is 2×2 shifted for structures and 3×3 shifted for energies, which are extrapolated from a Gaussian smearing of 0.2 eV. Each energy had a search for lower electronic states. rev-vdW-DF2's also tested for a magnet, and the other methods have spin only where it found one. Wavenumbers are with the slab held still, so by the reduced mass the stretch of a bond to one of its atoms is too low, by up to about half where that atom is much the lighter. Reactants and products are each at their lowest found, and apart, from runs that aren't among those timed here. For a metal complex that any cycle doses, a whole silane, H2, O2, O3 and N2O, that is only among the forms in which it lands from the gas. Free molecules and solids were relaxed in rev-vdW-DF2 too, in cells and meshes of their own, and each method has one cutoff for them and the slab. Atoms count as bonded within 1.22 times the sum of their covalent radii plus 0.1 Å, and hollows of different stacking aren't told apart.", "search": "The learned potential PET-MAD began 36 scans and 80 guesses with the bonds half made, and refined the lowest. Another learned potential climbed from 32 copies of the lowest tops. DFT tried 4 of the lowest paths, and a lower one may exist. Moves between sites and conformers are taken to be faster than the step. One calculator jumped between all these structures, which is the likely cause of any warning on its trajectory's energy.", "known_errors": ["Against 15 barriers of small molecules on Ru, Rh, Ir and NiAl, derived from measurements (three are those of functionals that match molecular beams, one of them RPBE), the mean absolute error was 0.41 eV (46% of the mean size) in rev-vdW-DF2, 0.50 (55%) in r²SCAN+rVV10, 0.35 (39%) in optB88-vdW and 0.16 (18%) in RPBE. On average rev-vdW-DF2 put the 7 from the gas 0.56 eV (77%) too low, the 5 splittings on the surface 0.29 eV (31%) too low and the 3 recombinations 0.28 eV (22%) too high. In rev-vdW-DF2, 29 differences between them of over 0.2 eV (0.87 on average) were 58% off, and 86% had the right sign. So rev-vdW-DF2 missed our pass mark (0.2 eV and 25%, with differences under 50% off and 85% right in sign). RPBE met it. Trends between faces are barely tested. No measured case had a halogen, a precursor or a large ligand, or was on Mo or a silicide.", "A random 162 steps were searched again on PET-MAD alone, about three times as hard and from another seed. In rev-vdW-DF2 its top was over 0.1 eV lower (about 14% of a typical barrier) in 24, and that much higher in 11. Only 10 of the lower ones were converged saddles that lead to the products, and those were at most 0.5 eV lower.", "As a test of the program alone, VASP made r²SCAN+rVV10 single points on the same structures for 1099 steps of smaller fragments without spin. Its barriers differed from our DFT code's by a mean 0.004 eV (0.6% of their mean size), and by at most 0.03."], "outcome": "On the lowest proposed path DFT couldn't converge this step's saddle, so the barrier is only an estimate, which may be too high or too low. The top is no stationary point: DFT relaxed it with its reacting coordinates held where PET-MAD's path was highest, and with springs on any other bond within the adsorbate that was about to part. Its distances from the slab were held too, as a first relaxation slid away from that point or was otherwise unsound. ", "reaction_energy_eV": {"rev-vdW-DF2": -1.48, "r²SCAN+rVV10": -1.7, "optB88-vdW": -1.14, "RPBE": -0.71, "range": "0.99 eV, 79% of their mean size (0.56 eV without RPBE)", "signs": "agree"}, "in_rev-vdW-DF2": {"apart": {"SiH2(CH3)2*": "no bond to the slab", "CH3*": "C to 3 Ni", "SiH2CH3*": "Si to 3 Ni; H to 1 Ni (×2)"}, "at_the_top": {"bonds_to_the_slab_Å": "none, and the nearest contact is 2.23 Å", "own_bonds_Å": {"C1–Si5": 1.88, "Si5–H6": 1.5, "Si5–H7": 1.5, "Si5–C8": 1.87}, "bader_charge_e": -0.02, "bader_charges_e": {"C1": -0.72, "Si5": 2.71, "C8": -0.73}, "work_function_eV": {"clean": 5.33, "with_it": 5.15}, "moment_of_the_cell_μB": {"clean": 41.45, "with_it": 41.36}, "largest_move_of_a_slab_atom_Å": 0.02, "wavenumbers_cm-1": "7 18 42 56 74 82 174 176 195 455 580 614 640 719 818 856 869 880 931 1202 1214 1361 1369 1386 1395 2134 2136 2816 2824 2957 2960 3005 3007", "structure_Å": "C1 0.00 0.00 3.12; H2 -0.23 -0.61 2.22; H3 0.50 0.92 2.79; H4 0.71 -0.58 3.73; Si5 -1.59 0.36 4.07; H6 -1.23 0.98 5.38; H7 -2.28 -0.93 4.35; C8 -2.75 1.50 3.16; H9 -2.26 2.45 2.87; H10 -3.63 1.74 3.77; H11 -3.12 1.01 2.23"}}, "notes": ["SiH2(CH3)2* is taken as it lands from the gas, with no full bond from its Si to the slab. A form with one may be much lower, and may be the one in which it lands on another face.", "Past the top further bonds part, to give SiCH3* + CH3* + 2 H*, so the path doesn't end at the equation's products, and any backward rate follows only from detailed balance.", "In RPBE the reactant lies above the free molecule at this structure, so that method's rates here mean little."], "doubts": ["Some of these results are doubtful; see the notes after them."], "notes_on_the_results": {"doubts": ["On PET-MAD the molecule broke as it landed in 83 of 112 tries, so it probably also has a faster way to split than this one."]}, "run_times": ["a search for a fragment's poses with the learned potential PET-MAD (75 atoms): 599 s on 16 vCPUs (AMD EPYC).", "a search for a step's saddles with the learned potential PET-MAD (75 atoms): 5,576 s on 16 vCPUs (Intel Xeon).", "rev-vdW-DF2 search for a saddle and its ends in our DFT code, with the learned potential PET-MAD choosing the steps (75 atoms): 8,226 s on 16 vCPUs (AMD EPYC).", "rev-vdW-DF2 relaxation of a slab in our DFT code (64 atoms): 78 s on 16 vCPUs (AMD EPYC).", "rev-vdW-DF2 single point on a slab in our DFT code, with a search for lower electronic states, 3 runs (64 to 75 atoms): 123 to 237 s each on 16 vCPUs (AMD EPYC).", "r²SCAN+rVV10 single point on a slab in our DFT code, with a search for lower electronic states, 2 runs (64 to 75 atoms): 859 to 1,056 s each on 16 vCPUs (AMD EPYC, Intel Xeon).", "optB88-vdW single point on a slab in our DFT code, with a search for lower electronic states, 2 runs (64 to 75 atoms): 182 to 463 s each on 16 vCPUs (AMD EPYC, Intel Xeon).", "RPBE single point on a slab in our DFT code, with a search for lower electronic states, 2 runs (64 to 75 atoms): 187 to 445 s each on 16 vCPUs (Intel Xeon).", "searches for saddles and their ends with a learned potential, and not DFT (75 atoms): 47 s on one shared H100.", "rev-vdW-DF2 relaxation of a held top in our DFT code, with the learned potential PET-MAD choosing the steps (75 atoms): 76 s on 16 vCPUs (AMD EPYC).", "rev-vdW-DF2 force constants of an adsorbate by finite differences in our DFT code, 2 runs (75 atoms): 649 to 1,283 s each on 16 vCPUs (AMD EPYC, Intel Xeon)."]}